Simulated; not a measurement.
{"formula": "Cs2Pb3F8", "space_group": "C2/m", "property": "Bader charges", "method": {"name": "r²SCAN, with Bader's analysis of the density", "program": "our DFT code", "known_error": "In our tests on over 100 crystals, our DFT code's and VASP's mean charges of an element differed by 0.01 e in the median, and by about 0.3 e at most, in perchlorates, where our DFT code's match a calculation with all the electrons."}, "notes": ["A Bader charge is not an oxidation state: in a salt it's usually smaller, and in an alloy it also counts how the atoms share the space.", "Our own script averages the atoms' charges, and gives any maximum of the density on a bond between two like atoms of a non-metal or metalloid to those atoms.", "The values leave out spin–orbit coupling.", "The remaining notes are on the crystal's structure and ground state.", "Without spin–orbit coupling, the gap in r²SCAN of a halide of Tl or Pb is typically about 10% too narrow.", "With spin–orbit coupling a gap in r²SCAN is usually too narrow, so it needn't be nearer the real one than the gap without."], "structure": {"cell": {"a": 13.886, "b": 7.781, "c": 6.537, "beta": 111.18}, "sites": [["Cs", "4i", 0.2817, 0, 0.8393], ["Pb", "2a", 0, 0, 0], ["Pb", "4h", 0, 0.2589, 0.5], ["F", "4i", 0.0932, 0, 0.4055], ["F", "4i", 0.4008, 0, 0.5409], ["F", "8j", 0.1017, 0.2129, 0.8878]], "relaxed_in": "r²SCAN", "starting_structure": "a calculated one from the Alexandria database"}, "values": {"mean_charges_e": {"Cs": 0.92, "Pb": 1.58, "F": -0.82}, "mean_basin_volumes_Å3": {"Cs": 37.7, "Pb": 23.3, "F": 18.4}}, "ground_state": {"method": "r²SCAN", "program": "our DFT code", "energy_above_hull_meV_per_atom": 76, "magnetic_order": "none"}, "notes_on_the_results": {"notes": ["The basins leave out 11% of the cell, where the density is under 0.001 electrons per bohr³."]}, "run_times": {"this_property": ["Our DFT code, r²SCAN single point with Bader charges (13 atoms, 135 k-points): 15 s on 16 vCPUs (Intel Xeon)."]}}